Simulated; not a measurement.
{"formula": "Li2CN2", "space_group": "I4/mmm", "property": "elastic stiffness", "method": {"name": "r²SCAN, from the stresses under strains of about 1% with the atoms relaxed, at 0 K", "program": "dft", "known_error": "In our tests of r²SCAN on semiconductors and insulators without moments, the bulk modulus was typically 6% from the measured one (167 crystals), and the shear modulus 4%, mostly too high (57)."}, "notes": ["The constants are the independent ones, in Voigt's notation, with x along a and y in the plane of a and b.", "The first three moduli are a polycrystal's, as Hill's means of Reuss's and Voigt's bounds, and they give the sound speeds and the Debye temperature. The hydrostatic bulk modulus is a single crystal's, in the limit of zero pressure. The minimum conductivity is Cahill's estimate of what vibrations alone would carry in the same solid fully disordered, at high temperature, and isn't the crystal's.", "An elastically stable crystal can still have unstable vibrations.", "The remaining notes are on the crystal's structure and ground state.", "The gap in r²SCAN is typically 20 to 30% too narrow, by our tests."], "caution": "Some of these results are doubtful; see the notes after them.", "structure": {"cell": {"a": 3.656, "c": 8.705}, "sites": [["Li", "4d", 0, 0.5, 0.25], ["C", "2a", 0, 0, 0], ["N", "4e", 0, 0, 0.141]], "relaxed_in": "r²SCAN", "starting_structure": "a measured one from the Crystallography Open Database"}, "values": {"bulk_modulus_GPa": 52.8, "shear_modulus_GPa": 15.6, "young_modulus_GPa": 42.5, "poisson_ratio": 0.37, "elastically_stable": true, "elastic_constants_GPa": {"C11": 65.9, "C12": 31.0, "C13": 44.0, "C33": 147, "C44": 5.9, "C66": 35.7}, "density_g_per_cm3": 1.54, "hydrostatic_bulk_modulus_GPa": 48.3, "bulk_modulus_bounds_GPa": [48.3, 57.4], "shear_modulus_bounds_GPa": [11.0, 20.1], "universal_anisotropy_index": 4.4, "bulk_over_shear_modulus": 3.4, "young_moduli_along_x_y_z_GPa": [46.7, 46.7, 107], "linear_compressibilities_along_x_y_z_per_TPa": [9.93, 9.93, 0.86], "longitudinal_sound_speed_km_per_s": 6.92, "transverse_sound_speed_km_per_s": 3.18, "mean_sound_speed_km_per_s": 3.58, "debye_temperature_K": 471, "minimum_lattice_thermal_conductivity_W_per_m_K": 1.4}, "measured": ["Measured: density 1.51 g/cm³ (tetragonal)."], "ground_state": {"method": "r²SCAN", "program": "dft", "energy_above_hull_meV_per_atom": 0, "magnetic_order": "none"}, "notes_on_the_results": {"notes": ["The crystal is so anisotropic that its polycrystal's shear modulus, and what follows from that, is only a rough guide.", "The remaining notes are on the crystal's structure and ground state.", "Learned potentials relaxed some other structures of this formula and put them higher, and DFT didn't calculate them, so one may still be lower."]}, "run_times": {"this_property": ["r²SCAN relaxation in a fixed cell for the elastic constants, 4 runs (5 atoms, 288 k-points, 4 steps): 8 to 10 s each on 4 vCPUs (AMD EPYC), summing to 35 s."]}}